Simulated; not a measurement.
{"formula": "LiNb13O33", "space_group": "C2/m", "property": "surface energy and band edges", "of": {"face": "(0 0 1)", "terminations": ["O, with O at 0.41 Å and Nb at 0.93 Å beneath it as cut", "O, with Nb at 0.28 Å beneath it as cut"]}, "method": {"name": "r²SCAN on a slab", "program": "dft"}, "notes": ["The cut breaks 9.3 Nb–O (1.93 to 2.20 Å) bonds per nm², for the two new faces together.", "The slab's two sides differ, so its energy and stress are their means, and any pair of numbers is in the order of the terminations.", "The slab is bare and stoichiometric. A learned potential (PET-OMat) chose its cut.", "The remaining notes are on the crystal's structure and ground state.", "The gap in r²SCAN is typically 20 to 30% too narrow, by our tests."], "caution": "Some of these results are doubtful; see the notes after them.", "values": {"mean_surface_energy_J_per_m2": null, "ionisation_energy_eV": null, "electron_affinity_eV": null}, "structure": {"cell": {"a": 22.475, "b": 3.811, "c": 15.458, "beta": 91.85}, "sites": [["Li", "2a", 0, 0, 0], ["Nb", "2d", 0, 0.5, 0.5], ["Nb", "4i", 0.2081, 0, 0.1255], ["Nb", "4i", 0.2754, 0, 0.363], ["Nb", "4i", 0.3448, 0, 0.5957], ["Nb", "4i", 0.3644, 0, 0.0314], ["Nb", "4i", 0.4137, 0, 0.8248], ["Nb", "4i", 0.4295, 0, 0.2714], ["O", "2c", 0, 0, 0.5], ["O", "4i", 0.0709, 0, 0.7467], ["O", "4i", 0.1093, 0, 0.1622], ["O", "4i", 0.152, 0, 0.9969], ["O", "4i", 0.1795, 0, 0.3998], ["O", "4i", 0.2326, 0, 0.2355], ["O", "4i", 0.2493, 0, 0.6375], ["O", "4i", 0.2779, 0, 0.0692], ["O", "4i", 0.3048, 0, 0.4738], ["O", "4i", 0.3188, 0, 0.8892], ["O", "4i", 0.3465, 0, 0.3055], ["O", "4i", 0.3717, 0, 0.7136], ["O", "4i", 0.4006, 0, 0.1341], ["O", "4i", 0.4179, 0, 0.5486], ["O", "4i", 0.4335, 0, 0.9564], ["O", "4i", 0.4652, 0, 0.3801], ["O", "4i", 0.4885, 0, 0.7907]], "relaxed_in": "r²SCAN", "starting_structure": "a calculated one from the Materials Project", "slab": {"atoms": 94, "thickness_A": 30.9, "surface_cell": {"a": 3.81, "b": 11.4, "gamma": 99.6}}}, "ground_state": {"method": "r²SCAN", "program": "dft", "energy_above_hull_meV_per_atom": 22, "magnetic_order": "none"}, "notes_on_the_results": {"notes": ["As cut, the slab has an electric field inside, from a polar cut or from charge that passes between its sides, and it wasn't relaxed. Another termination of this face needn't have one. Such a field tilts a slab's levels, and makes its energy depend on its thickness. So its figures are unreliable, and none is given as a value."], "on_the_method": {"known_error": "None applies, since it gives no value."}}, "run_times": {"this_property": ["The learned potential PET-OMat, first guess at the structure, which DFT may not use (47 atoms): 11 s on 4 vCPUs (Intel Xeon).", "The learned potential PET-OMat, screening and relaxations of candidate slabs, 5 runs: from 3.6 min (at most 128 atoms, 1 face) to 24 min (at most 200 atoms, 6 faces) on 16 vCPUs (AMD EPYC), summing to 56 min.", "r²SCAN single point, 19 runs: from 8 s (47 atoms, 24 k-points) to 18 min (141 atoms, 45 k-points, cell with vacuum) on 16 vCPUs, summing to 64 min.", "r²SCAN single point (47 atoms, 4 k-points, cell with vacuum): 46 s on 4 vCPUs (Intel Xeon).", "r²SCAN relaxation in a fixed cell, 4 runs (cell with vacuum): from 34 s (94 atoms, 6 k-points, 8 steps) to 2.1 min (94 atoms, 10 k-points, 10 steps) on 16 vCPUs, summing to 5.3 min.", "r²SCAN single point with band energies, 3 runs: from 20 s (47 atoms, 20 k-points, bands at 1 k-point) to 2.0 min (188 atoms, 6 k-points, bands at 17 k-points, cell with vacuum) on 16 vCPUs, summing to 3.3 min.", "HSE06 single point with band energies (47 atoms, 20 k-points, bands at 3 k-points): 89 s on 32 vCPUs (Intel Xeon).", "HSE06 single point, 2 runs (4 k-points, cell with vacuum): 50 s (47 atoms) and 3.8 min (94 atoms) on 16 vCPUs (Intel Xeon).", "Together these used 36 vCPU-hours.", "These runs were for 5 cuts of its faces together."]}}